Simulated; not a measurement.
{"formula": "Cs3(B12H12)Br", "space_group": "R-3m", "property": "electric field gradients and quadrupole couplings", "method": {"name": "r²SCAN", "program": "dft", "known_error": "In our tests on 74 crystals, 83 quadrupole couplings of various elements lay typically 10% from the measured ones, and within 25% four times in five, though small ones can be far off."}, "notes": ["The gradients are for atoms at rest. Vzz is the tensor's principal value of largest size. A coupling is the size of eQVzz/h, for the isotope's tabulated quadrupole moment Q (Stone, IAEA, INDC(NDS)-0833, 2021). A site's number counts its element's sites in the structure's order.", "Our tests had no ²H.", "The remaining notes are on the crystal's structure and ground state.", "The gap in r²SCAN is typically 20 to 30% too narrow, by our tests."], "structure": {"cell": {"a": 10.498, "c": 11.839}, "sites": [["Cs", "9d", 0.5, 0, 0.5], ["B", "18h", 0.0564, 0.9436, 0.3866], ["B", "18h", 0.0912, 0.9088, 0.5269], ["H", "18h", 0.0966, 0.9034, 0.3067], ["H", "18h", 0.1559, 0.8441, 0.5469], ["Br", "3a", 0, 0, 0]], "relaxed_in": "r²SCAN", "starting_structure": "a calculated one from the Materials Project"}, "values": {"sites": {"Cs": {"Vzz_1e21_V_per_m2": -5.49, "asymmetry": 0.16, "isotope": "133Cs", "quadrupole_coupling_size_MHz": 0.455, "highest_NQR_line_MHz": 0.097}, "B1": {"Vzz_1e21_V_per_m2": -0.75, "asymmetry": 0.0, "isotope": "11B", "quadrupole_coupling_size_MHz": 0.74, "highest_NQR_line_MHz": 0.37}, "B2": {"Vzz_1e21_V_per_m2": -0.66, "asymmetry": 0.02, "isotope": "11B", "quadrupole_coupling_size_MHz": 0.645, "highest_NQR_line_MHz": 0.323}, "H1": {"Vzz_1e21_V_per_m2": 1.98, "asymmetry": 0.04, "isotope": "2H", "quadrupole_coupling_size_MHz": 0.137, "highest_NQR_line_MHz": 0.104}, "H2": {"Vzz_1e21_V_per_m2": 1.96, "asymmetry": 0.02, "isotope": "2H", "quadrupole_coupling_size_MHz": 0.136, "highest_NQR_line_MHz": 0.102}, "Br": {"Vzz_1e21_V_per_m2": -0.77, "asymmetry": 0.0, "Vzz_axis": "along c", "isotope": "79Br", "quadrupole_coupling_size_MHz": 5.76, "highest_NQR_line_MHz": 2.88}}}, "ground_state": {"method": "r²SCAN", "program": "dft", "energy_above_hull_meV_per_atom": 0, "magnetic_order": "none"}, "notes_on_the_results": {"notes": ["By Löwdin's projections, Br's p orbital along the axis of Vzz holds 1.83 electrons, and the two across it 1.82 each on average. These counts move charge from anions to cations, so they compare only between sites with like neighbours, and to about 0.03 electron. In our tests an imbalance of under 0.2 electron followed the gradient poorly."]}, "run_times": {"this_property": ["r²SCAN single point with electric field gradients (28 atoms, 5×5×5 k-mesh): 5 s on 16 vCPUs (AMD EPYC).", "r²SCAN single point (28 atoms, 5×5×5 k-mesh): 7 s on 16 vCPUs (AMD EPYC).", "Together these used 3.2 vCPU-minutes."]}}